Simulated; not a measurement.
{"formula": "K2LiAlP2", "space_group": "Ibam", "property": "point defect", "of": {"defect": "Li vacancy"}, "method": {"name": "HSE06 supercell at one k-point, with the atoms held where r²SCAN left them after a search in PBEsol, and corrected for its size", "program": "VASP 6.6.1, with our DFT code for the band gap and the permittivities, and pydefect 0.10.1 for the correction", "known_error": "This sort of defect wasn't checked systematically, but donors' levels deeper than 0.1 eV were 0.3 eV from measured ones on average, and anion vacancies' 0.5 eV; it binds localised holes less deeply than our study in r²SCAN, by up to 2 eV in the widest gaps."}, "notes": ["Charges from +1 to −1 were calculated, in a supercell of 60 atoms whose images lie 12.1 Å apart. There, at one mean-value k-point, away from Γ, VASP relaxed six defect structures with PBEsol, and then, with r²SCAN, the best at each charge that the defect held. A relaxation stops, often at its first step in the second functional, once it is predicted to gain under 4 meV more in the first or 8 meV in the second, and that gain is counted. One that runs out of steps may have up to 50 meV left. The size correction (after Kumagai and Oba) uses a static permittivity of 8.3 to 11.1 by axis.", "The remaining notes are on the crystal's structure and ground state.", "The gap in r²SCAN is typically 20 to 30% too narrow, by our tests."], "caution": "Some of these results are doubtful; see the notes after them.", "values": {"host_band_gap_eV": 2.64, "stable_charges": [0, -1], "further_charges_may_be_stable": true, "transition_levels": [{"charges": "0/-1", "above_valence_band_eV": null, "below_conduction_band_eV": null}]}, "structure": {"cell": {"a": 6.145, "b": 14.741, "c": 6.092}, "sites": [["K", "8j", 0.2265, 0.1741, 0], ["Li", "4a", 0, 0, 0.25], ["Al", "4b", 0.5, 0, 0.25], ["P", "8j", 0.2207, 0.4114, 0]], "relaxed_in": "r²SCAN", "starting_structure": "a calculated one from the Materials Project"}, "ground_state": {"method": "r²SCAN", "program": "our DFT code", "energy_above_hull_meV_per_atom": 0, "magnetic_order": "none"}, "notes_on_the_results": {"notes": ["VASP then ran HSE06 on two of the defect's structures and on the perfect cell, with the atoms held. Those are the states that were stable in r²SCAN or might become so, and the hybrid hasn't tested any other charge. The valence-band top is the perfect cell's highest level, moved by r²SCAN's step from its k-point to the true top, and the gap of 2.6 eV is HSE06's by our DFT code.", "As the Fermi level rises through the gap, the defect's charge goes from 0 to −1. (0/−1) isn't settled: at a charge of 0, the study in r²SCAN, with self-interaction taken out, traps its hole, and the hybrid binds it less than that study does, and by under 0.6 eV if at all, on a structure from that study. It isn't known whether the defect can turn positive.", "Counting from the valence-band top, the study from r²SCAN's energies, in the same gap, has (0/−1) at 0.32 eV. That study's energy at a charge of 0 isn't plain r²SCAN's, whose self-interaction tends to spread a carrier. The trapped hole's energy is taken from its orbital, as calculated in the same structure without that carrier.", "At a charge of −1, its 4 nearest P (at first 2.64 Å away) move about 0.1 Å outwards, its 2 nearest Li (at first 3.05 Å away) move about 0.05 Å inwards, and its 2 nearest Al (at first 3.07 Å away) move by under 0.05 Å on average.", "With self-interaction taken out, the study in r²SCAN traps a hole 0.32 eV from the valence-band top, at a charge of 0. Methods can differ by half an eV or more on such a carrier, even on one structure.", "These further numbers aren't settled. A state at a charge of 0 isn't counted, since a carrier is bound less than in r²SCAN with its self-interaction taken out. If it is counted, then by HSE06's own states, at 0 and −1, (0/−1) lies 0.12 eV above the valence-band top. The energy of so spread a hole depends on the cell. At its one k-point, the perfect crystal's highest filled level lies 0.00 eV below the valence-band top, and the hole gains up to 0.09 eV by exchange with itself.", "No starting structure put a second hole into the first one's distortion, so a state with two may lie lower than any here, which would deepen its level or add one.", "The study in r²SCAN has these doubts, which the hybrid hasn't tested. With the Fermi level at the valence-band top, Al on Li's site and a distant vacancy of Al together cost 0.8 eV less, so there this vacancy may turn into such a pair.", "HSE06 often makes so wide a gap too narrow, by a few tenths of an eV or, in the widest, by over 2 eV, so levels may lie further from one edge or both than is given, and one just inside the true gap may be missed."]}, "run_times": {"this_property": ["Our DFT code, r²SCAN single point (12 atoms, 32 k-points): 4 s on 4 vCPUs (AMD EPYC).", "Our DFT code, HSE06 single point with band energies (12 atoms, 32 k-points, bands at 8 k-points): 2.7 min on 16 vCPUs (Intel Xeon).", "Our DFT code, r²SCAN single point with band energies (12 atoms, 64 k-points, bands at 4 k-points): 10 s on 4 vCPUs (Intel Xeon).", "Our DFT code, r²SCAN DFPT Γ-point phonons, permittivity and Born charges with their ground state (12 atoms, 64 k-points, further k-points of its own for the field's response): 33 s on 4 vCPUs (AMD EPYC).", "pydefect, finite-size charge corrections, 9 runs: 2 to 3 s each on 4 vCPUs (AMD EPYC), summing to 24 s.", "Its runs, timed or not, include those on the perfect crystal, and the semilocal search for the defect's structures."]}}